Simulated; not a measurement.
{"formula": "Ag3PtBr6F2", "space_group": "C2/m", "property": "magnetic ground state among collinear orders", "method": {"name": "r²SCAN+rVV10", "program": "dft", "known_error": "On oxides and halides that come out as metals without a U in our tests, it told rightly whether a magnet has a net moment or is an antiferromagnet in 25 of 44, and gave moments to 32 of 38 that have no magnetic order. Its competing phases and elements may have used any of our builds. Put on one zero, their energies agreed within 0.13 meV per atom in nine of ten, but about one magnetic run in fifty ended in another state."}, "notes": ["The moments are spins alone, and a site's is that within a sphere whose radius is about 0.4 of its atom's shortest bond.", "A label such as Ag1 counts that element's sites, in the structure's order.", "The values with spin–orbit coupling rest on a further run, with no atom moved and the spins started along c. All the others leave it out.", "Without a U, r²SCAN+rVV10 can turn an insulating oxide or halide with moments into a metal.", "r²SCAN+rVV10 can give a metal moments that are too large, or that the real one lacks, and can choose the wrong order."], "caution": "Some of these results are doubtful; see the notes after them.", "structure": {"cell": {"a": 13.618, "b": 7.139, "c": 6.119, "beta": 110.81}, "sites": [["Ag", "2a", 0, 0, 0], ["Ag", "4f", 0.25, 0.25, 0.5], ["Pt", "2d", 0, 0.5, 0.5], ["Br", "4i", 0.3924, 0, 0.7501], ["Br", "8j", 0.1121, 0.2523, 0.7549], ["F", "4i", 0.1477, 0, 0.2659]], "relaxed_in": "r²SCAN+rVV10", "starting_structure": "a calculated one from the Alexandria database"}, "values": {"magnetic_order": "antiferromagnetic", "kind_of_order_is_decided_in_this_method": false, "net_moment_μB_per_formula_unit": 0.0, "site_moments_μB": {"Ag1": [0.18, -0.18], "F": [0.05, -0.05]}, "with_spin_orbit": {"sizes_of_spin_moments_μB": {"Ag": {"from": 0.0, "to": 0.18}}}, "without_it_on_the_same_k_points": {"sizes_of_spin_moments_μB": {"Ag": {"from": 0.0, "to": 0.18}}}, "list_of_orders": [{"order": "the ground state's order (spins opposed in none of the Ag1–Ag1 pairs at 6.12 Å, none at 7.14 Å and all at 7.69 Å)", "energy_meV_per_magnetic_atom": -4.5}, {"order": "parallel spins", "energy_meV_per_magnetic_atom": 0}, {"order": "spins opposed in none of the Ag1–Ag1 pairs at 6.12 Å, all at 7.14 Å and half at 7.69 Å", "energy_meV_per_magnetic_atom": 2.9}, {"order": "spins opposed in all of the Ag1–Ag1 pairs at 6.12 Å, all at 7.14 Å and half at 7.69 Å", "energy_meV_per_magnetic_atom": 6.1}]}, "ground_state": {"method": "r²SCAN+rVV10", "program": "dft", "energy_above_hull_meV_per_atom": 53}, "notes_on_the_results": {"notes": ["By their coarse meshes of k-points, the list's energies can be several meV off.", "The magnetic order is undecided, since the lowest states are too close to rank with confidence. One of them has a net moment of 0.8 μB per formula unit, and the values are for another. Spins are parallel out to 7.14 Å, and opposed in all of the Ag1–Ag1 pairs at 7.69 Å and in all at 8.18 Å. The spins form alternating (100) layers, 6.4 Å apart.", "This is the lowest state found from ten collinear starts. The list's distances and energies, per magnetic atom, are from rougher runs with fewer k-points, on the structure relaxed from parallel spins. With the full k-points, and relaxed only where that promised a gain, this state lies 1.2 meV per magnetic atom below parallel spins. Relaxing this order promised next to no gain, so its structure is the one to which the parallel start relaxed. The list leaves out the state without moments, which lies at +6.1. The atoms that count as magnetic here are 1/3 of the Ag.", "The ground state's Fermi level lies about 0.3 eV below a gap of about 0.4 eV, with 2 holes between them for every 24 atoms."]}}